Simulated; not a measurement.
{"material": "amorphous SiO₂/largely crystalline HfO₂ with an oxide layer of 75% Ta and 25% Li", "family": "dipole layers between amorphous silica and largely crystalline hafnia", "design": {"dopant": "Li", "codopant": "Ta", "share": 75}, "added_cations_1e14_per_cm2": {"Li": 1.81, "Ta": 5.44}, "method": "Learned potentials made this structure. NEP89 quenched the two films, and PET-MAD relaxed them, and then, with every mass set to 25 u, melted the middle of the stack at 5000 K, held it at 3200 K for 4.5 ps, cooled it to 1400 K in 9 ps and then to 100 K, and relaxed it. r²SCAN at 500 eV (PAW, Γ point, dipole correction) then relaxed it for up to 12 steps, towards 0.12 eV/Å. Atoms tagged 0 stayed where the potentials put them, and those tagged 2 moved as one body. The undoped stacks' and crystalline oxides' values were calculated beforehand in the DFT code, with the same PAW files. A threshold shift is the vacuum step of a blank, which is the same stack with a layer of HfO₂, less this stack's.", "check_against_measurements": "This method missed its check: for six elements, differences between mean shifts were 0.32 V off, where 0.25 was allowed and predicting no change gives 0.44. That supports a large change's direction, and not its size. The other quantities are unchecked. No measured shift was compared for Li.", "limits": "There is no silicon channel, gate metal or fixed charge, and the layer was put at the interface by hand. The potentials have no explicit long-range electrostatics. PET-MAD's energies favour large dipoles more than r²SCAN's do, so it probably exaggerates differences between layers. The slab's free faces can set its gap. The melt's height is fixed by an assumed volume for each oxide, which the added thickness mostly repeats.", "note": "This is one small glass. Its step scatters from glass to glass by 0.6 to 1.2 V, depending on the layer, so only the mean of many is a prediction. A state's shares are as the DFT code divides it among the atoms, and another division would give other shares.", "zero_of_the_shifts": "The blank only adds HfO₂ to HfO₂, which should shift nothing, yet its vacuum step lies 0.26 ± 0.05 V from that of the stack with no layer, for an unknown cause. So the zero of these shifts is unsure by about that much, and those from the blank were mostly more negative than the measured ones.", "threshold_shift_of_all_cells_V": {"mean": -0.517, "standard_error": 0.08, "cells": 126, "mean_from_the_stack_with_no_layer": -0.257}, "r2SCAN": {"vacuum_step_hafnia_less_silica_eV": -1.626, "slab_gap_eV": 3.7, "highest_filled_state_shares": {"O": 0.94, "Si": 0.03, "Hf": 0.0, "Ta": 0.01, "Li": 0.02}, "lowest_empty_state_shares": {"O": 0.35, "Si": 0.0, "Hf": 0.15, "Ta": 0.5, "Li": 0.0}, "threshold_shift_V": 0.859, "largest_force_left_eV_per_angstrom": 0.222, "dopants": {"Li": {"effective_coordination_number": 3.27, "oxygen_bond_angstrom": 1.899, "share_of_its_oxygens_on_Si": 0.6, "share_of_its_oxygens_on_Hf": 0.2}, "Ta": {"effective_coordination_number": 4.7, "oxygen_bond_angstrom": 1.93, "share_of_its_oxygens_on_Si": 0.11, "share_of_its_oxygens_on_Hf": 0.81}}, "Si_O_Si_bridges": 45, "oxygens_on_one_Si": 6, "O_O_bonds": 0}, "structure_from_the_learned_potentials": {"cell_angstrom": [10.5, 10.5, 29.0], "elements": "O Si Si O O Si Si O O Si O O O O O O Si Si O O O O O Si O O O O O Si O O Si Si Si O O O O O Si O Si O O Si O Si O O O O O O Si Si Si O Si O Si O O O O O Si Si Si O O O O O Hf O O O O O Hf O Hf O Hf O O O O Hf O O O O O Hf O Hf Hf O Hf O O Hf Hf O O O O Hf O O Hf O O Hf Hf O Hf Hf O Hf Hf O O O Hf O O O O Hf O Hf O O Hf Hf O O O O O O O Ta Ta O O O O Ta O Ta O Li O O Ta O O O O O Ta Li O O", "tags": "100010010110110111110011000011111010011100101100100110011100101100100111222212212121221211222221122221211212112212211212111111212112211222111111111111111111111111111111", "positions_angstrom": [[1.88, 5.758, 10.31], [0.858, 0.258, 6.47], [0.683, 7.931, 6.123], [0.767, 7.976, 7.753], [3.614, 2.13, 12.643], [5.648, 7.048, 6.377], [1.409, 3.101, 6.536], [5.233, 5.219, 12.12], [6.904, 7.275, 5.325], [10.278, 2.766, 14.35], [10.44, 9.806, 11.875], [8.52, 2.298, 7.998], [10.026, 1.49, 15.326], [5.162, 0.294, 11.45], [2.857, 6.079, 7.842], [0.159, 4.049, 15.237], [1.428, 4.629, 11.366], [3.637, 0.88, 11.551], [9.087, 7.667, 11.089], [1.736, 8.801, 10.181], [10.346, 3.455, 6.277], [1.143, 9.414, 5.589], [9.074, 3.152, 13.273], [9.257, 9.278, 10.886], [4.306, 6.373, 5.721], [8.108, 4.556, 6.776], [7.948, 8.412, 7.409], [8.141, 2.042, 5.525], [7.875, 10.066, 11.241], [7.787, 2.698, 9.401], [8.007, 5.231, 11.778], [1.404, 3.182, 10.632], [5.133, 6.572, 11.336], [8.178, 8.204, 5.789], [6.503, 0.103, 10.543], [1.36, 10.481, 7.993], [1.685, 6.778, 5.595], [3.211, 1.459, 10.059], [6.211, 9.539, 9.358], [1.301, 7.903, 12.81], [8.206, 0.493, 6.078], [6.148, 6.028, 7.525], [9.087, 4.01, 11.89], [6.993, 0.261, 7.173], [10.438, 4.897, 11.855], [1.45, 9.163, 11.773], [1.627, 2.932, 8.123], [8.802, 3.104, 6.602], [9.867, 9.523, 9.393], [5.395, 8.51, 7.106], [6.852, 3.969, 9.028], [8.843, 3.054, 10.594], [4.321, 6.555, 9.931], [9.749, 0.4, 6.593], [2.838, 5.842, 6.248], [2.49, 2.817, 9.496], [8.024, 6.502, 10.712], [4.508, 7.766, 12.296], [6.639, 9.308, 7.842], [1.596, 1.596, 5.902], [2.51, 3.066, 13.468], [2.412, 4.269, 5.963], [2.621, 10.243, 12.11], [6.798, 1.56, 9.931], [9.667, 7.594, 5.599], [8.064, 9.692, 5.084], [3.187, 5.61, 9.342], [0.899, 9.18, 8.844], [7.376, 5.182, 8.094], [8.299, 6.024, 9.161], [5.985, 3.466, 14.266], [3.594, 4.018, 9.384], [4.643, 6.602, 22.105], [4.313, 8.352, 23.916], [3.164, 10.102, 23.49], [7.122, 4.852, 23.87], [8.112, 9.869, 15.055], [9.566, 8.355, 23.913], [7.164, 10.106, 21.91], [0.798, 6.781, 18.118], [0.501, 1.353, 22.383], [6.5, 8.373, 16.699], [5.757, 4.852, 22.391], [0.748, 8.368, 20.247], [3.167, 3.102, 23.487], [1.87, 4.858, 23.866], [8.426, 4.733, 19.876], [7.17, 6.596, 21.908], [6.316, 6.869, 14.493], [9.881, 8.204, 18.388], [4.64, 3.102, 22.097], [4.639, 10.105, 22.105], [9.892, 6.606, 22.1], [1.868, 1.353, 23.856], [9.565, 4.858, 23.916], [7.69, 10.28, 19.826], [3.168, 7.952, 19.093], [8.42, 6.603, 23.493], [5.755, 1.355, 22.395], [9.563, 1.348, 23.911], [8.419, 3.104, 23.498], [1.203, 9.397, 17.821], [1.915, 3.106, 21.904], [5.123, 8.586, 18.399], [7.325, 6.534, 19.751], [7.171, 3.103, 21.912], [3.199, 5.089, 19.934], [9.891, 3.107, 22.108], [9.083, 6.906, 14.231], [1.988, 9.994, 19.628], [9.885, 10.103, 22.095], [7.124, 8.352, 23.862], [7.808, 6.9, 15.994], [1.915, 10.1, 21.903], [1.919, 6.602, 21.903], [1.891, 3.256, 19.712], [6.325, 10.437, 16.02], [4.31, 1.357, 23.916], [2.466, 7.841, 16.953], [3.167, 6.602, 23.491], [0.709, 4.824, 20.303], [5.008, 1.478, 18.541], [1.811, 6.525, 19.804], [3.956, 9.149, 16.922], [1.216, 1.328, 20.051], [3.856, 2.973, 19.121], [0.506, 4.857, 22.389], [5.341, 9.8, 14.397], [1.872, 8.355, 23.86], [8.556, 8.431, 19.948], [9.606, 8.122, 16.31], [8.418, 10.102, 23.492], [7.121, 1.357, 23.871], [1.813, 4.581, 16.219], [6.046, 8.39, 20.249], [4.312, 4.848, 23.911], [0.505, 8.356, 22.385], [5.753, 8.354, 22.391], [6.68, 2.904, 18.3], [3.859, 10.482, 19.252], [5.661, 6.538, 18.446], [3.162, 5.898, 17.437], [6.144, 1.398, 20.321], [1.231, 6.559, 15.563], [6.582, 7.167, 10.877], [4.576, 4.914, 18.581], [9.594, 10.27, 15.991], [3.418, 7.558, 15.067], [2.42, 4.478, 12.633], [4.903, 4.114, 16.938], [2.896, 3.487, 14.968], [0.24, 7.664, 14.444], [0.546, 9.491, 14.915], [6.448, 3.286, 15.995], [9.089, 10.138, 17.878], [5.089, 3.508, 12.642], [1.069, 2.333, 13.427], [1.458, 3.559, 17.821], [7.572, 3.093, 19.926], [5.053, 1.467, 16.561], [7.5, 4.885, 16.116], [7.457, 1.663, 15.972], [8.372, 6.782, 18.045], [6.371, 10.32, 18.26], [4.898, 8.018, 14.121], [6.557, 5.206, 13.48], [5.924, 4.763, 20.182], [8.684, 1.564, 19.94]]}, "structure_after_r2SCAN": {"cell_angstrom": [10.5, 10.5, 29.0], "elements": "O Si Si O O Si Si O O Si O O O O O O Si Si O O O O O Si O O O O O Si O O Si Si Si O O O O O Si O Si O O Si O Si O O O O O O Si Si Si O Si O Si O O O O O Si Si Si O O O O O Hf O O O O O Hf O Hf O Hf O O O O Hf O O O O O Hf O Hf Hf O Hf O O Hf Hf O O O O Hf O O Hf O O Hf Hf O Hf Hf O Hf Hf O O O Hf O O O O Hf O Hf O O Hf Hf O O O O O O O Ta Ta O O O O Ta O Ta O Li O O Ta O O O O O Ta Li O O", "tags": "100010010110110111110011000011111010011100101100100110011100101100100111222212212121221211222221122221211212112212211212111111212112211222111111111111111111111111111111", "positions_angstrom": [[1.917, 5.794, 10.276], [0.858, 0.258, 6.47], [0.683, 7.931, 6.123], [0.767, 7.976, 7.753], [3.743, 2.216, 12.41], [5.648, 7.048, 6.377], [1.409, 3.101, 6.536], [5.196, 5.444, 12.069], [6.904, 7.275, 5.325], [10.564, 2.935, 14.326], [10.498, 9.797, 11.891], [8.52, 2.298, 7.998], [10.43, 1.729, 15.439], [5.211, 0.298, 11.382], [2.857, 6.079, 7.842], [0.634, 4.242, 15.053], [1.48, 4.657, 11.32], [3.714, 0.918, 11.404], [9.16, 7.653, 11.078], [1.783, 8.823, 10.142], [10.346, 3.455, 6.277], [1.143, 9.414, 5.589], [9.268, 3.255, 13.33], [9.305, 9.267, 10.906], [4.306, 6.373, 5.721], [8.108, 4.556, 6.776], [7.948, 8.412, 7.409], [8.141, 2.042, 5.525], [7.914, 10.034, 11.273], [7.823, 2.72, 9.414], [8.048, 5.262, 11.777], [1.493, 3.193, 10.616], [5.18, 6.766, 11.238], [8.178, 8.204, 5.789], [6.574, 0.093, 10.535], [1.36, 10.481, 7.993], [1.685, 6.778, 5.595], [3.288, 1.466, 9.911], [6.261, 9.532, 9.363], [1.485, 7.95, 12.723], [8.206, 0.493, 6.078], [6.148, 6.028, 7.525], [9.152, 4.05, 11.911], [6.993, 0.261, 7.173], [10.484, 4.947, 11.765], [1.534, 9.221, 11.714], [1.627, 2.932, 8.123], [8.802, 3.104, 6.602], [9.884, 9.536, 9.412], [5.395, 8.51, 7.106], [6.852, 3.969, 9.028], [8.855, 3.08, 10.631], [4.325, 6.689, 9.864], [9.749, 0.4, 6.593], [2.838, 5.842, 6.248], [2.551, 2.848, 9.448], [8.096, 6.502, 10.669], [4.7, 8.06, 12.153], [6.639, 9.308, 7.842], [1.596, 1.596, 5.902], [2.655, 3.07, 13.31], [2.412, 4.269, 5.963], [2.667, 10.342, 12.02], [6.882, 1.546, 9.935], [9.667, 7.594, 5.599], [8.064, 9.692, 5.084], [3.232, 5.66, 9.333], [0.899, 9.18, 8.844], [7.376, 5.182, 8.094], [8.365, 5.985, 9.133], [6.154, 3.68, 13.942], [3.646, 4.066, 9.369], [4.961, 6.925, 21.815], [4.631, 8.674, 23.626], [3.483, 10.425, 23.2], [7.44, 5.175, 23.58], [8.64, 10.266, 15.029], [9.884, 8.678, 23.624], [7.483, 10.428, 21.621], [1.074, 7.125, 17.863], [0.819, 1.675, 22.094], [6.725, 8.663, 16.393], [6.076, 5.174, 22.102], [1.004, 8.652, 19.969], [3.486, 3.424, 23.198], [2.188, 5.18, 23.576], [8.704, 5.055, 19.607], [7.489, 6.919, 21.619], [6.603, 7.167, 14.179], [10.097, 8.405, 18.242], [4.959, 3.425, 21.807], [4.957, 10.428, 21.816], [10.21, 6.928, 21.811], [2.186, 1.675, 23.566], [9.883, 5.18, 23.627], [7.954, 10.572, 19.512], [3.383, 8.4, 18.865], [8.739, 6.925, 23.204], [6.074, 1.677, 22.105], [9.881, 1.671, 23.622], [8.737, 3.426, 23.209], [1.311, 9.794, 17.545], [2.233, 3.429, 21.614], [5.344, 8.878, 18.081], [7.535, 6.869, 19.502], [7.489, 3.426, 21.622], [3.577, 5.359, 19.715], [10.209, 3.429, 21.818], [9.314, 6.946, 14.146], [2.215, 10.285, 19.367], [10.203, 10.425, 21.805], [7.442, 8.675, 23.572], [7.997, 7.118, 15.772], [2.233, 10.422, 21.613], [2.238, 6.924, 21.614], [2.149, 3.537, 19.453], [6.769, 10.789, 15.756], [4.628, 1.68, 23.626], [2.644, 8.18, 16.636], [3.485, 6.924, 23.202], [1.038, 5.153, 20.006], [5.232, 1.75, 18.286], [2.203, 6.808, 19.46], [4.135, 9.464, 16.657], [1.434, 1.632, 19.815], [4.086, 3.22, 18.901], [0.824, 5.179, 22.099], [5.732, 10.109, 14.193], [2.19, 8.677, 23.571], [8.78, 8.684, 19.774], [9.869, 8.313, 16.119], [8.737, 10.424, 23.202], [7.44, 1.679, 23.581], [2.396, 4.738, 15.973], [6.293, 8.737, 19.932], [4.63, 5.171, 23.621], [0.823, 8.679, 22.096], [6.072, 8.676, 22.102], [6.584, 3.554, 18.072], [4.06, 10.829, 18.97], [5.885, 6.811, 18.194], [3.363, 6.282, 17.389], [6.406, 1.704, 20.006], [1.565, 6.656, 15.357], [6.666, 7.197, 10.733], [4.883, 5.113, 18.33], [10.187, 10.451, 15.992], [3.752, 7.73, 14.901], [2.482, 4.532, 12.58], [4.745, 4.45, 16.532], [3.218, 3.384, 14.761], [0.465, 7.74, 14.367], [1.11, 9.509, 14.96], [6.466, 3.564, 15.7], [9.328, 10.342, 17.783], [5.163, 3.685, 12.379], [1.218, 2.33, 13.315], [1.816, 3.825, 17.554], [7.765, 3.487, 19.62], [5.349, 1.775, 16.3], [7.483, 5.191, 15.923], [7.701, 2.138, 15.738], [8.589, 7.043, 17.821], [6.617, 10.617, 17.949], [5.19, 8.33, 13.952], [6.641, 5.425, 13.263], [6.225, 5.103, 19.984], [8.851, 1.958, 19.489]]}, "run_times": ["melt and quench of 2 cells with the learned potential PET-MAD, 64 runs (168 atoms): 2,199 to 11,601 s each on 4 vCPUs (AMD EPYC, Intel Xeon).", "r²SCAN relaxation, 127 runs (168 atoms): 124 to 690 s each on 16 vCPUs (AMD EPYC, Intel Xeon).", "HSE06 single point, 4 runs (168 atoms): 436 to 1,161 s each on 16 vCPUs (AMD EPYC, Intel Xeon)."]}